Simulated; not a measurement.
{"formula": "La2PdAu3Si4", "space_group": "P-4m2", "property": "orbital make-up of the electronic states", "method": {"name": "r²SCAN, with Löwdin's projections of the states", "program": "our DFT code", "known_error": "In our tests on 61 crystals, our DFT code and VASP agreed within 0.05 eV on a centre and 1 point on a share nine times in ten, but another choice of orbitals often changes a share by 10 to 60% of itself, and typically moves a centre by 0.1 eV, or by 0.3 for an early metal's d and 0.7 for a metal's p."}, "notes": ["Our DFT code projects the states on free atoms' orbitals, made orthogonal by Löwdin's method, and our own script averages over energy, so counts and shares are approximate.", "A shell's centre is the mean energy of the middle 80% of its filled states, over all its element's atoms, and its marks are the means around their 10% and 90% points. Its count includes its share of the bonds, so a formally empty shell has one too.", "Energies are from the Fermi level, and states are counted down to −12 eV, or −17 for La 5d and Si 3p. A shell may have gaps between its marks, so its centre is a mean and needn't be a level. Weight in a distant band can pull a mark far out, and the centre too.", "Densities of states are of both spins, and are converged to about 5%, except beside narrow peaks and in dips. Those at the Fermi level are averaged over about 0.1 eV, so beside a steep edge they take in its tail.", "The rest of the states lies in shells that aren't named, such as most elements' outer s, or in no orbital, as between the atoms. Most metals' empty p shells aren't projected on, so their neighbours' counts and shares take in part of that weight.", "The d shell of La is wide enough to take in part of the neighbours' states, so its weight in the filled states and at the Fermi level can be too high.", "The f shell of La is empty in the free atom, so its count is mixed in from other states, and its weight in the filled states and at the Fermi level depends much on the projection.", "These states are calculated without spin–orbit coupling, which would split Au 5d."], "values": {"filled_shells": {"La 5d": {"electrons_per_atom": 2.3, "centre_eV": -2.81, "lower_mark_eV": -8.1, "upper_mark_eV": -0.4}, "La 4f": {"electrons_per_atom": 0.2, "centre_eV": -2.09, "lower_mark_eV": -6.3, "upper_mark_eV": -0.2}, "Pd 4d": {"electrons_per_atom": 9.3, "centre_eV": -3.48, "lower_mark_eV": -5.1, "upper_mark_eV": -1.7}, "Au 5d": {"electrons_per_atom": 9.5, "centre_eV": -5.94, "lower_mark_eV": -7.4, "upper_mark_eV": -3.9}, "Si 3p": {"electrons_per_atom": 2.9, "centre_eV": -3.64, "lower_mark_eV": -7.2, "upper_mark_eV": -0.7}}, "states_at_the_fermi_level_per_eV_per_atom": 0.41, "mean_states_per_eV_per_atom_in_ranges_from_the_fermi_level": {"−1.5 to 0 eV": 0.47, "−0.3 to 0 eV": 0.43, "0 to 0.3 eV": 0.35, "0 to 1.5 eV": 0.32}, "shares_at_the_fermi_level_percent": {"Si 3p": 36, "La 5d": 27, "Au 5d": 9, "Pd 4d": 7, "La 4f": 5, "the rest": 16}, "states_at_the_fermi_level_per_eV_per_atom_of_its_element": {"La 5d": 0.54, "La 4f": 0.11, "Pd 4d": 0.29, "Au 5d": 0.12, "Si 3p": 0.36}}, "structure": {"cell": {"a": 4.382, "c": 10.095}, "sites": [["La", "2g", 0, 0.5, 0.2503], ["Pd", "1a", 0, 0, 0], ["Au", "1b", 0.5, 0.5, 0], ["Au", "2g", 0, 0.5, 0.624], ["Si", "1c", 0.5, 0.5, 0.5], ["Si", "1d", 0, 0, 0.5], ["Si", "2g", 0, 0.5, 0.8735]], "relaxed_in": "r²SCAN", "starting_structure": "a calculated one from the Alexandria database"}, "ground_state": {"method": "r²SCAN", "program": "our DFT code", "energy_above_hull_meV_per_atom": 36, "magnetic_order": "none"}, "notes_on_the_results": {"notes": ["Within 1.5 eV of the Fermi level the density of states, per eV and atom and averaged over about 0.1 eV, is highest (0.61) at the lower end of that range. Within 1.5 eV of the Fermi level it is lowest (0.23) at +0.90 eV."]}, "run_times": {"this_property": ["Our DFT code, r²SCAN single point with density of states (10 atoms, 256 k-points, 1,575-point k-mesh for the density of states): 26 s on 16 vCPUs (AMD EPYC)."]}}